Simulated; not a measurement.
{"formula": "SrPtSi3", "space_group": "I4mm", "property": "Bader charges", "method": {"name": "r²SCAN, with Bader's analysis of the density", "program": "our DFT code", "known_error": "In our tests on over 100 crystals, our DFT code's and VASP's mean charges of an element differed by 0.01 e in the median, and by about 0.3 e at most, in perchlorates, where our DFT code's match a calculation with all the electrons."}, "notes": ["Sites are numbered by element in the order of the structure's list, and are given only where an element's atoms differ by 0.05 e or more.", "A Bader charge is not an oxidation state: in a salt it's usually smaller, and in an alloy it also counts how the atoms share the space.", "Our own script averages the atoms' charges, and gives any maximum of the density on a bond between two like atoms of a non-metal or metalloid to those atoms.", "Electrons between the atoms, as in an electride, count as an atom's unless the density has a maximum there.", "The values leave out spin–orbit coupling."], "structure": {"cell": {"a": 4.32, "c": 9.909}, "sites": [["Sr", "2a", 0, 0, 0], ["Pt", "2a", 0, 0, 0.3554], ["Si", "2a", 0, 0, 0.6028], ["Si", "4b", 0, 0.5, 0.2428]], "relaxed_in": "r²SCAN", "starting_structure": "a calculated one, made by putting other elements into a structure from the Materials Project or the Crystallography Open Database and relaxing it with the learned potential PET-OMat"}, "values": {"mean_charges_e": {"Sr": 1.38, "Pt": -1.85, "Si": 0.16}, "charges_of_unlike_sites_e": {"Si1": -0.2, "Si2": 0.34}, "mean_basin_volumes_Å3": {"Sr": 17.0, "Pt": 25.8, "Si": 16.6}}, "ground_state": {"method": "r²SCAN", "program": "our DFT code", "energy_above_hull_meV_per_atom": 0, "magnetic_order": "none"}, "run_times": {"this_property": ["Our DFT code, r²SCAN single point with Bader charges (5 atoms, 972 k-points): 15 s on 4 vCPUs (AMD EPYC)."]}}